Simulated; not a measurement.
{"property": "adsorption energy beyond DFT", "adsorbate": "TiCl4", "adsorbate_name": "titanium tetrachloride", "adsorbate_formula": "Cl4Ti", "surface": "bare Ru(0001)", "series": ["Adsorption of compounds of Ti on bare Ru(0001), changing the ligands", "Adsorption of the compounds MCl4 on bare Ru(0001), changing the central atom M", "Adsorption of TiCl4 on the close-packed faces of bare metals, changing the metal", "Adsorption of TiCl4 on the metals, nitrides and oxides that meet in selective deposition, changing the surface", "Adsorption of TiCl4 on Ru(0001), changing how the surface is ended"], "definition": "The energy of the slab with one adsorbate, less those of the relaxed clean slab and the free adsorbate, so that a negative one means binding. It has no zero-point, thermal or spin–orbit term.", "slab": "The slab was cut from the bulk crystal, with 4 atomic layers. The lowest 2 are held at the bulk's places. Its cell has 64 Ru, and one adsorbate on one side, which is 0.99 per nm².", "structures": "A value beyond DFT is from single points on r²SCAN+rVV10's lattice and structures, and not at its own minimum. The structure with the adsorbate is the lowest found in which it stays whole, from poses that learned potentials proposed. Its Ti is bonded to 1 Ru of the surface; 2 of its Cl are each bonded to 1 Ru of the surface; 2 of its Cl are each bonded to 2 Ru of the surface.", "methods": {"RPA": "Exact exchange and the RPA's correlation on PBEsol's orbitals, with PAW, cutoffs of 570 eV for the orbitals and 200 eV for the response, and the DFT code's own corrections for that cutoff and for the mesh. It takes the whole slab, without spin, in a cell 22 Å high, with a shifted 2×2 mesh, and the free adsorbate in a box. The slab has Fermi–Dirac smearing of 0.1 eV.", "the functionals": "Plane-wave PAW DFT, with a dipole correction and Gaussian smearing of 0.2 eV, extrapolated to none. r²SCAN+rVV10 relaxed the slabs at a cutoff of 570 eV with a shifted 2×2 mesh, and their energies are single points with a shifted 3×3 mesh. rev-vdW-DF2 and vdW-DF2 each relaxed the lowest structure and its references again, with no search of its own (so a looser form may be lower in it) and with the slab scaled to its own lattice, at 510 eV (570 for vdW-DF2). The free adsorbate is in a box, at Γ with 0.01 eV of smearing. The DFT code's cutoffs are the middle of a smooth edge, and its single points have its search for lower electronic states. The slab's runs have no spin, and that with the adsorbate was tested for a magnetic state."}, "known_errors": {"beyond DFT": "This sort of face and adsorbate is unchecked against measurements. Against 16 measured energies of NH₃ and small organic molecules on Cu, Ag, Au and Pt, RPA erred by 0.12 eV (18%) on average, and missed our marks for changes between like cases; r²SCAN+rVV10 erred by 0.22 eV (31%) in the same cases. In tests of convergence alone, a finer mesh or a higher response cutoff moved the RPA by 0.01 eV (1%) on average.", "the functionals": "Against 16 measured energies of NH₃ and small organic molecules on Cu, Ag, Au and Pt, r²SCAN+rVV10 failed our check. It missed them by 0.22 eV on average (31% of their mean), always binding too strongly, and changes between like cases by 0.22 eV (42%). The other methods' errors in the energies were 11% in rev-vdW-DF2, 34% in vdW-DF2 and 55% in RPBE (4 cases). None of those adsorbates had Cl or Ti. Against the RPA on its own structures, on Cu, Ru, Mo and TiN, r²SCAN+rVV10 bound molecules more strongly by 0.42 eV on average (44%, in 38 cases), and atoms and radicals by 0.45 eV (12%, in 17). rev-vdW-DF2 did so by 21% and 13%. In 70 random cases, two searches that were at least as thorough as this one differed by over 0.05 eV in five (by up to 1.2 eV, or about 50%), and in a sixth only one of them found a minimum with the molecule whole. So a lower structure is missed in a few per cent or more. In 25 cases, 1.3 to 2 times the area moved the energy by 0.02 eV on average (1%), and 0.19 at most. On ten metallic faces two more held layers moved CO's and O's energies by 0.06 eV on average (2%), and by 0.13 at most."}, "adsorption_energy_eV": {"RPA": -3.14, "r²SCAN+rVV10": -3.53, "rev-vdW-DF2": -3.04, "vdW-DF2": -1.78}, "agreement": "All the methods agree on the sign.", "structure": {"about": "In Å, from the slab's nearest atom, with z along the outward normal.", "cell_ang": [[10.788, 0.0, 0.0], [-5.394, 9.343, 0.0], [0.0, 0.0, 27.0]], "adsorbate": ["Ti -0.01 -0.11 2.18", "Cl -0.01 2.36 2.29", "Cl -2.37 -0.06 2.60", "Cl 2.35 -0.06 2.60", "Cl 0.00 -2.57 2.27"], "nearest_atoms_of_the_slab": ["Ru 0.00 0.00 0.00", "Ru -2.71 -0.01 0.12", "Ru 2.71 -0.01 0.12", "Ru -1.33 2.37 0.09", "Ru 1.33 2.37 0.09", "Ru -1.35 -2.37 0.07", "Ru 1.34 -2.37 0.07", "Ru 0.00 -4.72 0.05", "Ru 0.00 4.70 0.05", "Ru -4.07 -2.36 0.06", "Ru 4.06 -2.35 0.06", "Ru -4.07 2.33 0.06", "Ru 4.07 2.33 0.06"]}, "run_times": ["the RPA on PBEsol's orbitals, in the DFT code (69 atoms): 168 s on one H100.", "the RPA on PBEsol's orbitals, in the DFT code (64 atoms): 150 s on one H200.", "the RPA on PBEsol's orbitals, for the free adsorbate, in the DFT code (5 atoms): 21 s on one H200."]}